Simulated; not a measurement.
{"formula": "C2H5IN6PbS", "space_group": "P2_1/c", "property": "refractive index and optical absorption", "method": {"name": "r²SCAN+rVV10 by independent particles, moved to HSE06's gap, without excitons, local fields, phonons or spin–orbit coupling", "program": "dft", "known_error": "In our tests on 54 crystals with direct gaps over 1.2 eV, it missed the refractive index measured below the gap by 3% on average, while Abbe numbers were about a quarter too high, and absorption near the edge was often only half the measured."}, "notes": ["Local fields would lower the index and the absorption most for light polarised perpendicular to its layers. In our tests on four layered semiconductors, that index less the one within the layers was 0.2 to 0.6 too high, so a large birefringence may be half the real one, and a small one many times too small or of the wrong sign. If p, d or f levels of Pb and I form a band edge, spin–orbit coupling mixes them, which can brighten a weak or forbidden transition, though not one that parity forbids, and can shrink the spread between polarisations.", "The onsets share the error of HSE06's gap. In our tests on ten halides of Tl or Pb, HSE06 without spin–orbit coupling missed the measured gap by 0.3 eV on average, either way.", "In our tests on five halides of Tl or Pb, HSE06's gap with the coupling was 0.4 to 1.0 eV narrower than the measured one.", "The remaining notes are on the crystal's structure and ground state.", "Without spin–orbit coupling, the gap in r²SCAN+rVV10 of a halide of Tl or Pb is typically about 10% too narrow.", "With spin–orbit coupling a gap in r²SCAN+rVV10 is usually too narrow, so it needn't be nearer the real one than the gap without."], "caution": "Some of these results are doubtful; see the notes after them.", "structure": {"cell": {"a": 10.174, "b": 11.597, "c": 7.673, "beta": 106.68}, "sites": [["Pb", "4e", 0.1493, 0.159, 0.4263], ["C", "4e", 0.1056, 0.7373, 0.9229], ["C", "4e", 0.2493, 0.6076, 0.8789], ["N", "4e", 0.0604, 0.6343, 0.9523], ["N", "4e", 0.1522, 0.5523, 0.9271], ["N", "4e", 0.2257, 0.7223, 0.8753], ["N", "4e", 0.3054, 0.6959, 0.3191], ["N", "4e", 0.3544, 0.0589, 0.3151], ["N", "4e", 0.3639, 0.5611, 0.8506], ["H", "4e", 0.3386, 0.0734, 0.1789], ["H", "4e", 0.2433, 0.6268, 0.2719], ["H", "4e", 0.3812, 0.6681, 0.4304], ["H", "4e", 0.4457, 0.0951, 0.3837], ["H", "4e", 0.412, 0.6094, 0.7756], ["S", "4e", 0.032, 0.6315, 0.436], ["I", "4e", 0.3623, 0.1225, 0.8366]], "relaxed_in": "r²SCAN+rVV10", "starting_structure": "a measured one from the Crystallography Open Database"}, "values": {"refractive_index_at_long_wavelengths": 2.03, "electronic_permittivity": 4.12, "refractive_index_at_589_nm": 2.11, "refractive_index_at_589_nm_by_polarisation": {"at 23° from c": 2.05, "along b": 2.12, "at 40° from a": 2.16}, "birefringence_at_long_wavelengths": 0.076, "birefringence_at_589_nm": 0.104, "abbe_number": 17, "onset_of_direct_absorption_at_1_per_μm_eV": 3.9, "onset_above_band_gap_eV": 0.02, "onset_of_direct_absorption_at_10_per_μm_eV": 4.1, "direct_absorption_at_589_nm_per_μm": 0, "efficiency_of_an_ideal_solar_cell_0.5_μm_thick_by_direct_absorption_percent": 0.1}, "ground_state": {"method": "r²SCAN+rVV10", "program": "dft", "energy_above_hull_meV_per_atom": 256, "magnetic_order": "none"}, "notes_on_the_results": {"notes": ["Every transition is moved up by 0.56 eV, which makes the least direct gap 3.90 eV, as in HSE06. The band gap in HSE06 is 3.87 eV, and without phonons nothing is absorbed between the two.", "The transition across r²SCAN+rVV10's least direct gap, at Γ, is weak: its Kane energy 2|p|²/m is 0.48 eV, as a mean over polarisations. The first transition at that point whose mean Kane energy is 1 eV or more lies 0.31 eV higher.", "Some polarisation reaches 1 per μm at 3.90 eV, and at 4.13 eV all of them do, a spread of 0.23 eV. The first polarisation lies along b and the last at 27° from a, 90° apart.", "Up to 11 eV, the mean ε₂, smoothed by 0.1 eV, has peaks of 3.5 at 4.3 eV and 6.0 at 6.0 eV.", "Spin–orbit coupling, which is left out, narrows the least direct gap by 0.41 eV, and may move the onsets by as much.", "The remaining notes are on the crystal's structure and ground state.", "The ground state's band edges weren't searched for again with spin–orbit coupling, so its gap with that may be too wide."]}, "run_times": {"this_property": ["HSE06 single point with band energies (64 atoms, 6 k-points, bands at 8 k-points): 29 s on 32 vCPUs (AMD EPYC).", "r²SCAN+rVV10 single point with independent-particle optics (64 atoms, 20 k-points, 10-point k-mesh for the optics, 347 bands, k·p interpolation between the k-points): 80 s on 16 vCPUs (AMD EPYC).", "r²SCAN+rVV10 single point with independent-particle optics (64 atoms, 20 k-points, 1 k-point for the optics, 98 empty bands): 45 s on 16 vCPUs (AMD EPYC).", "Together these used 49 vCPU-minutes."]}}